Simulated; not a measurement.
{"formula": "Ca3AlO", "space_group": "Pm-3m", "property": "relaxed structure and formation energy", "method": {"name": "r²SCAN", "program": "dft", "known_error": "On compounds other than oxides and halides in our tests, it missed measured formation enthalpies by 0.06 eV per atom and volumes by 1.6% on average. Its competing phases and elements may have used one too. Put on one zero, their energies agreed within 0.13 meV per atom in nine of ten, but about one magnetic run in fifty ended in another state."}, "notes": ["A learned potential took the relaxation's first steps, and DFT finished it. No distortion of lower symmetry was looked for, except any that an order of spins or orbitals brings, so the crystal may be unstable against one.", "The hull is built from a list of measured and predicted phases of these elements, in the same method. Most of those were relaxed by a learned potential and then loosely by DFT, which in a few left the potential's cell as it was.", "The states at the Fermi level are averaged over about 0.1 eV.", "The formation energy is relative to fcc Ca, fcc Al and O₂ molecules.", "Our list of phases has no other structure of this formula, so none was compared.", "r²SCAN can give a metal moments that are too large, or that the real one lacks, and can choose the wrong order."], "caution": "Some of these results are doubtful; see the notes after them.", "values": {"formation_energy_eV_per_atom": -1.403, "energy_above_hull_meV_per_atom": 13, "cohesive_energy_eV_per_atom": 3.94, "band_gap_eV": 0.0, "states_at_fermi_level_per_eV_per_atom": 0.54, "unenhanced_sommerfeld_coefficient_mJ_per_K2_per_mol_of_atoms": 1.26, "density_g_per_cm3": 2.42, "volume_Å3_per_atom": 22.42, "magnetic_order": "ferromagnetic", "kind_of_order_is_decided_in_this_method": false, "net_moment_μB_per_formula_unit": 0.51, "dimensions_of_bonding": 3, "is_polar": false, "nearest_neighbours_Å": {"Ca–O": 2.41, "Ca–Al": 3.41}, "neighbours": {"Ca": "2 O at 2.41 Å (180° apart), 8 Ca at 3.41 Å and 4 Al at 3.41 Å", "Al": "12 Ca at 3.41 Å [cuboctahedron]", "O": "6 Ca at 2.41 Å [OCa₆ octahedron]"}, "lowest_mixture_of_other_formulas": [{"formula": "Ca8Al3", "space_group": "P-1", "share_of_atoms": 0.471, "formation_energy_eV_per_atom": -0.185, "structure_is_from": "the Materials Project"}, {"formula": "CaO", "space_group": "Fm-3m", "share_of_atoms": 0.4, "formation_energy_eV_per_atom": -3.219, "structure_is_from": "the Materials Project"}, {"formula": "Ca4Al5", "space_group": "P6_3/mmc", "share_of_atoms": 0.129, "formation_energy_eV_per_atom": -0.315, "structure_is_by_analogy": true}], "energy_above_that_mixture_meV_per_atom": 13}, "structure": {"cell": {"a": 4.822}, "sites": [["Ca", "3c", 0, 0.5, 0.5], ["Al", "1a", 0, 0, 0], ["O", "1b", 0.5, 0.5, 0.5]], "relaxed_in": "r²SCAN", "before_relaxation": {"source": "a calculated one, made by putting other elements into a structure from the Materials Project or the Crystallography Open Database and relaxing it with the learned potential PET-OMat", "space_group": "Pm-3m", "cell": {"a": 4.847}, "sites": [["Ca", "3c", 0, 0.5, 0.5], ["Al", "1a", 0, 0, 0], ["O", "1b", 0.5, 0.5, 0.5]]}}, "notes_on_the_results": {"notes": ["The relaxed crystal is itself among the listed phases, one from Alexandria.", "The magnetic order is undecided, since a rougher run with opposed spins, which are slight within the atomic spheres, ended near or below parallel spins and wasn't followed up."]}, "run_times": {"relaxation_and_ground_state": ["The learned potential PET-MAD, first guess at the structure, which DFT may not use (5 atoms): 11 s on 4 vCPUs (AMD EPYC).", "r²SCAN single point, 12 runs: from 2 s (5 atoms, 250 k-points, light settings) to 33 s (20 atoms, 128 k-points, spin-polarised, light settings) on 4 vCPUs, summing to 1.8 min.", "r²SCAN relaxation (5 atoms, 500 k-points, spin-polarised, 4 steps): 8 s on 4 vCPUs (AMD EPYC).", "r²SCAN single point with band energies (5 atoms, 864 k-points, bands at 85 k-points, spin-polarised): 23 s on 4 vCPUs (Intel Xeon Platinum 8488C).", "Together these used 10 vCPU-minutes."]}}